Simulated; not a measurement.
{"formula": "LaYMn4Si4", "space_group": "P4/mmm", "property": "orbital make-up of the electronic states", "method": {"name": "r²SCAN, with Löwdin's projections of the states", "program": "our DFT code", "known_error": "In our tests on 61 crystals, our DFT code and VASP agreed within 0.05 eV on a centre and 1 point on a share nine times in ten, but another choice of orbitals often changes a share by 10 to 60% of itself, and typically moves a centre by 0.1 eV, or by 0.3 for an early metal's d and 0.7 for a metal's p."}, "notes": ["Our DFT code projects the states on free atoms' orbitals, made orthogonal by Löwdin's method, and our own script averages over energy, so counts and shares are approximate.", "A shell's centre is the mean energy of the middle 80% of its filled states, over all its element's atoms, and its marks are the means around their 10% and 90% points. Its count includes its share of the bonds, so a formally empty shell has one too.", "Energies are from the Fermi level, and states are counted down to −12 eV, or −17 for La 5d, Y 4d and Si 3p. A shell may have gaps between its marks, so its centre is a mean and needn't be a level. Weight in a distant band can pull a mark far out, and the centre too.", "Densities of states are of both spins, and are converged to about 5%, except beside narrow peaks and in dips. Those at the Fermi level are averaged over about 0.1 eV, so beside a steep edge they take in its tail.", "The rest of the states lies in shells that aren't named, such as most elements' outer s, or in no orbital, as between the atoms. Most metals' empty p shells aren't projected on, so their neighbours' counts and shares take in part of that weight.", "The d shells of La and Y are wide enough to take in part of the neighbours' states, so their weight in the filled states and at the Fermi level can be too high.", "The f shell of La is empty in the free atom, so its count is mixed in from other states, and its weight in the filled states and at the Fermi level depends much on the projection.", "The remaining notes are on the crystal's structure and ground state.", "r²SCAN can give a metal moments that are too large, or that the real one lacks, and can choose the wrong order.", "r²SCAN's large moments on Mn made several metals' volumes over 5% too large in our tests."], "values": {"filled_shells": {"La 5d": {"electrons_per_atom": 2.4, "centre_eV": -2.84, "lower_mark_eV": -7.9, "upper_mark_eV": -0.4}, "La 4f": {"electrons_per_atom": 0.2, "centre_eV": -1.84, "lower_mark_eV": -5.2, "upper_mark_eV": -0.3}, "Y 4d": {"electrons_per_atom": 2.2, "centre_eV": -2.9, "lower_mark_eV": -7.8, "upper_mark_eV": -0.7}, "Mn 3d": {"electrons_per_atom": 5.6, "centre_eV": -3.07, "lower_mark_eV": -4.4, "upper_mark_eV": -1.0}, "Si 3p": {"electrons_per_atom": 3.3, "centre_eV": -3.26, "lower_mark_eV": -6.1, "upper_mark_eV": -1.2}}, "states_at_the_fermi_level_per_eV_per_atom": 0.53, "mean_states_per_eV_per_atom_in_ranges_from_the_fermi_level": {"−1.5 to 0 eV": 0.46, "−0.3 to 0 eV": 0.44, "0 to 0.3 eV": 0.51, "0 to 1.5 eV": 0.78}, "shares_at_the_fermi_level_percent": {"Mn 3d": 52, "La 5d": 19, "Si 3p": 13, "Y 4d": 5, "La 4f": 1, "the rest": 11}, "states_at_the_fermi_level_per_eV_per_atom_of_its_element": {"La 5d": 0.99, "La 4f": 0.059, "Y 4d": 0.25, "Mn 3d": 0.68, "Si 3p": 0.17}}, "structure": {"cell": {"a": 4.09, "c": 10.56}, "sites": [["La", "1a", 0, 0, 0], ["Y", "1d", 0.5, 0.5, 0.5], ["Mn", "4i", 0, 0.5, 0.2571], ["Si", "2g", 0, 0, 0.3867], ["Si", "2h", 0.5, 0.5, 0.1218]], "relaxed_in": "r²SCAN", "starting_structure": "a calculated one from the Materials Project"}, "ground_state": {"method": "r²SCAN", "program": "our DFT code", "energy_above_hull_meV_per_atom": 4, "magnetic_order": "antiferromagnetic"}, "notes_on_the_results": {"notes": ["Within 1.5 eV of the Fermi level the density of states, per eV and atom and averaged over about 0.1 eV, is highest (1.23) at +1.35 eV. Within 1.5 eV of the Fermi level it is lowest (0.35) at −0.25 eV."]}, "run_times": {"this_property": ["Our DFT code, r²SCAN single point with density of states (20 atoms, 243 k-points, 1,024-point k-mesh for the density of states, spin-polarised): 62 s on 16 vCPUs (AMD EPYC)."]}}